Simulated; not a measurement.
{"formula": "PbAs2O6", "space_group": "P-31m", "property": "point defect", "of": {"defect": "interstitial As"}, "method": {"name": "r²SCAN supercell at one k-point, searched from several starting structures in PBEsol, corrected for its size, and set against HSE06's band edges", "program": "VASP 6.6.1, with our DFT code for the band edges and the permittivity, and pydefect 0.10.1 for the correction"}, "notes": ["Charges from +3 to −1 were calculated, in a supercell of 72 atoms whose images lie 9.8 Å apart. There, at one mean-value k-point, away from Γ, VASP relaxed 19 defect structures with PBEsol, and then, with r²SCAN, the best at each charge that the defect held. A relaxation stops, often at its first step in the second functional, once it is predicted to gain under 4 meV more in the first or 8 meV in the second, and that gain is counted. One that runs out of steps may have up to 50 meV left. The size correction (after Kumagai and Oba) uses a static permittivity of 15 to 26 by axis.", "Each charge's spin was chosen at a k-point that splits degenerate levels, and in PBEsol unless another came close there, so a higher one may be the true one. Only its likeliest places were calculated, so a lower one may have been missed. Only the nearest neighbours are listed, so longer bonds may be left out. In such a compound of Pb, HSE06's gap may be too wide as well as too narrow, and the levels' depths err with it. The edges' error also passes into the formation energies of charged states, and of those with a shallow or localised carrier.", "The remaining notes are on the crystal's structure and ground state.", "The gap in r²SCAN is typically 20 to 30% too narrow, by our tests.", "With spin–orbit coupling a gap in r²SCAN is usually too narrow, so it needn't be nearer the real one than the gap without."], "caution": "Some of these results are doubtful; see the notes after them.", "values": {"host_band_gap_eV": 3.86, "stable_charges": null, "transition_levels": [{"charges": "+3/+1", "above_valence_band_eV": 1.47, "below_conduction_band_eV": 2.39}, {"charges": "+1/0", "above_valence_band_eV": 2.28, "below_conduction_band_eV": 1.58}, {"charges": "0/-1", "above_valence_band_eV": 2.83, "below_conduction_band_eV": 1.03}], "formation_energy_with_fermi_level_at_valence_band_top_eV": {"+3": -0.37, "+2": 1.21, "+1": 2.58, "0": 4.86, "-1": 7.68}, "formation_energy_with_fermi_level_in_mid_gap_eV": 4.51, "growth_for_these_energies": {"favours_the_defect": "most", "chemical_potentials_from_elements_at_0_K_eV": {"As": -0.88}, "in_equilibrium_with": ["solid Pb₃(AsO₄)₂ from the Materials Project", "solid As₂O₃ from the Materials Project"]}, "opposite_growth": {"chemical_potentials_from_elements_at_0_K_eV": {"As": -1.93}, "in_equilibrium_with": ["O₂ gas at 1000 K and 1 bar", "solid Pb₃(AsO₄)₂ from the Materials Project"], "adds_to_formation_energy_eV": 1.05}, "unpaired_electrons": {"+3": 0, "+1": 0, "0": 1, "-1": 0}, "capture_of_a_carrier": {"charge_before": 0, "captures": "hole", "zero_phonon_line_eV": 2.28, "relaxation_energy_eV": 1.4, "mean_phonon_energy_meV": 37, "huang_rhys_factor": null, "classical_barrier_to_nonradiative_capture_eV": 0.14, "emission_peak_if_radiative_eV": 0.88, "emission_width_at_300_K_eV": 0.68}}, "structure": {"cell": {"a": 4.889, "c": 5.528}, "sites": [["Pb", "1a", 0, 0, 0], ["As", "2d", "1/3", "2/3", 0.5], ["O", "6k", 0.3841, 0, 0.3127]], "relaxed_in": "r²SCAN", "starting_structure": "a calculated one from the Materials Project"}, "ground_state": {"method": "r²SCAN", "program": "our DFT code", "energy_above_hull_meV_per_atom": 0, "magnetic_order": "none"}, "notes_on_the_results": {"notes": ["Aligned by the mean electrostatic potential, HSE06's valence-band top lies 0.49 eV below r²SCAN's, and its conduction-band bottom 0.39 eV above r²SCAN's, whose gap is 2.99 eV with the supercell's settings. These values leave out spin–orbit coupling, which narrows the ground state's gap by 0.17 eV. Unless it is said below, a deep level stays put while those edges move, so its depth changes by that edge's shift.", "The level (+3/+1) takes more than one electron at once (negative U), and there the charge +2 lies 0.10 eV higher.", "At a charge of +3, it has 3 O at 1.87 Å. At a charge of +1, it has 3 O at 1.93 Å and 1 As at 2.33 Å. At a charge of 0, with one unpaired electron and 50% of the atoms' spin on two As and one O, it has 3 O at 1.74 to 1.85 Å, and one O atom has moved 1.5 Å away from it. At a charge of −1, it has 1 O at 1.70 Å, and one O atom has moved 1.6 Å away from it.", "From its element at 0 K, whatever else that would form, it costs 0.88 eV less.", "At a charge of 0 the defect can capture a hole from the valence-band top, which frees 2.28 eV. The atoms then move, by 9.2 amu^½ Å in mass-weighted distance, and give 1.40 eV to phonons, so the emission peaks at 0.88 eV. Of that relaxation, 0.28 eV is the correction for the cell's size, mostly for the ions' polarisation beyond it. The motion and its forces are only those within the cell. By the forces that set off that motion, the phonons' mean energy is 37 meV, and so the Huang–Rhys factor is 38. That makes the band 0.53 eV wide at half its height in the cold, and 0.68 eV at 300 K. The two states' parabolas cross 0.14 eV up, which is the classical barrier to capture without light. Any error in HSE06's gap passes into these energies. Stiff modes rule the phonons' mean energy, and far softer ones the atoms' motion, so that Huang–Rhys factor can't be trusted. In our tests in GaN, this method's emission peaks were 0.15 to 0.9 eV too low.", "The search stops at a charge of +3, though the defect has more electrons to lose. So a level may be missing, and the formation energy too high where the Fermi level is low.", "A separate search, for the crystal's doping limits, found this defect lower, with a formation energy at the valence-band top of −0.84 eV at a charge of +5. So which charges are stable isn't settled, nor is any level or energy that this undercuts.", "These numbers aren't settled, and are only for information. The charges that came out stable are +3, +1, 0 and −1.", "O₂ is taken as no richer than at 1000 K and 1 bar, and all else is at 0 K. With the Fermi level less than 0.12 eV above the valence-band top its energy is below zero, so it would form until it had pushed the Fermi level back."], "on_the_method": {"known_error": "This sort of defect wasn't checked systematically, but donors' levels deeper than 0.1 eV were 0.4 eV from measured ones on average, and anion vacancies' 0.6 eV; formation energies were 0.5 eV off for Schottky and Frenkel pairs, nearly all in halides, and a like calculation of neutral oxygen vacancies was 0.8 eV off."}}, "run_times": {"this_property": ["Our DFT code, r²SCAN single point (9 atoms, 81 k-points): 6 s on 4 vCPUs (Intel Xeon).", "Our DFT code, HSE06 single point with band energies (9 atoms, 4×4×4 k-mesh, bands at 1 k-point): 9 s on 16 vCPUs (Intel Xeon).", "Our DFT code, r²SCAN single point with band energies (9 atoms, 6×6×6 k-mesh, bands at 4 k-points): 6 s on 4 vCPUs (Intel Xeon).", "Our DFT code, r²SCAN DFPT Γ-point phonons, permittivity and Born charges with their ground state (9 atoms, 81 k-points, further k-points of its own for the field's response): 8 s on 16 vCPUs (AMD EPYC).", "pydefect, finite-size charge corrections, 23 runs: 2 to 5 s each on 4 vCPUs, summing to 70 s.", "Its runs, timed or not, include those on the perfect crystal, and any on an element, but not those behind its hull of competing phases."]}}